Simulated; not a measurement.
{"subject": "anatase TiO₂ with Ge on 3.12% of the Ti sites (9.1×10²⁰ cm⁻³)", "series": ["Dopants on 3.12% of the Ti sites of anatase TiO₂ (9.1×10²⁰ cm⁻³)", "Ge on Ti in anatase TiO₂"], "host": {"name": "anatase TiO₂", "space_group": "I4_1/amd", "conventional_vectors_ang": {"a": [3.778, 0.0, 0.0], "b": [0.0, 3.778, 0.0], "c": [0.0, 0.0, 9.58]}, "about": "Its lattice was relaxed beforehand in our DFT code, with r²SCAN.", "conduction_edge_at": "Γ", "valence_edge_at": "0.86 of the way from Γ to X"}, "cell": {"about": "One neutral dopant in a periodic cell with the undoped lattice, so the dopants form an ordered array, all of them substitutional, with no pairs, clusters or compensating defects. It doesn't show whether so much can be dissolved, or how much of it would be active in a real sample. In particular, one neutral dopant can't form a negative DX centre by taking another's electron.", "formula": "Ti31O64Ge", "nearest_dopants_apart_ang": 10.7, "vectors_ang": [[-7.555, -7.555, 0.0], [7.555, -7.555, 0.0], [0.0, -7.555, 9.58]]}, "structure": {"method": "r²SCAN in VASP 6.6.1 (our patched build), on a k-mesh of 3×3×3, through Γ, with our own optimiser. PBEsol first relaxed 6 starts with no symmetry in a cell of 96 atoms: the dopant on its site, with its neighbours moved out or in, with a bond broken in either of two ways, and shaken. r²SCAN then relaxed the lowest few there, each with the symmetry that it nearly had, and the best once more with no symmetry and a bond stretched. A form with less symmetry is taken only if it's lower by about 0.03 eV. In r²SCAN, a dopant whose valence differs from the replaced atom's began with a moment, and unless one is given lost it, or was lower without it. A hybrid's own relaxation, which wasn't run, might trap a carrier that this leaves free.", "site": "Ti site, beside 6 O", "point_group": "-42m", "keeps_the_site's_symmetry": true, "dopant's_move_ang": 0.0, "bonds_ang": ["O 1.894", "O 1.894", "O 1.895", "O 1.895", "O 1.895", "O 1.895"], "the_replaced_atom's_bonds_ang": ["O 1.932", "O 1.932", "O 1.932", "O 1.932", "O 1.988", "O 1.988"], "atoms_near_the_dopant_ang": ["Ge 0.000 0.000 0.000", "O 0.000 0.000 -1.894", "O 0.000 0.000 1.894", "O 0.000 -1.860 -0.366", "O 1.860 0.000 0.366", "O -1.860 0.000 0.366", "O 0.000 1.860 -0.366", "Ti -1.886 0.000 2.397", "Ti 0.000 1.886 -2.397", "Ti 0.000 -1.886 -2.397", "Ti 1.886 0.000 2.397", "Ti 0.000 -3.736 0.019", "Ti -3.736 0.000 -0.019", "Ti 3.736 0.000 -0.019", "Ti 0.000 3.736 0.019", "O 1.884 -1.891 2.807", "O 1.891 -1.884 -2.807", "O -1.884 1.891 2.807", "O -1.891 1.885 -2.807", "O -1.891 -1.884 -2.807", "O -1.884 -1.891 2.807", "O 1.891 1.885 -2.807", "O 1.884 1.891 2.807"]}, "lattice_strain": {"method": "r²SCAN in VASP 6.6.1 (our patched build): the doped cell's stress, less the undoped cell's and corrected for the plane waves' cutoff and the forces left on its atoms, over the host's stiffness. This is the strain that would free the cell, to first order, averaged over the dopant's orientations. It includes the free carriers' own effect. The bands below are at the undoped lattice, and the gap's further change is the undoped host's under this strain, in r²SCAN.", "known_error": "Against measured lattices, for 17 dopants in Si, Ge, diamond, GaAs, GaSb and two oxides, the median error in the strain over the dopants' density was 0.25 Å³, or 9%, with every sign right, which passed our check. In those oxides, Nb's in SrTiO₃ was 1% too large, and Sn's in In₂O₃ 37% too small. It has no layered host.", "mean_linear_strain_percent": -0.078, "by_axis_percent": {"across c": -0.11, "along c": -0.014}, "linear_strain_over_the_dopants'_density_ang3": -0.86, "gap's_further_change_eV": 0.007}, "bands": {"method": "Each method is a self-consistent run in VASP 6.6.1 (our patched build) on the structure above, with a Gaussian smearing of 0.08 eV and no spin–orbit coupling. Our own script unfolds its orbitals by projecting them on the host's Bloch states. A doped cell's band edge is where most of the weight of the host's edge state has gone, so the dopant's own states may lie in the gap beyond it. Where the dopant splits degenerate states, an edge or valley is the mean of those that fold onto one k-point of the cell. Changes are from the same cell with no dopant, and an edge's own shift is against the mean potential at the cores of the host's atoms beyond the dopant's neighbours. A share on an atom is that of the weight within all the atoms' spheres. Carriers count as free where over half of their orbital (or 35%, if that gives a whole number of them) lies on the host's few states nearest the edge, or nearly all on its nearest dozen, and the edge itself holds some. Two filled orbitals that share one such state evenly count as one. The plane waves reach 430 eV, with the PAW files Ge_d_GW, O_GW and Ti_sv. The array folds host states near the conduction edge onto each other, and the dopant's self-consistent potential mixes them. The scattering potential is the root-mean-square matrix element between those that first become nearly level, about 0.12 eV from the edge and 0.66 Å⁻¹ apart, times the cell's volume. Where a second band is nearly level at the same wavevector, the mean includes the element with it too, which may be zero by symmetry. In the Born approximation the rate of scattering between them goes as its square. It isn't a mobility, and says nothing of scattering between other states. It's left out where the dopant mixes them strongly with further levels.", "known_error": "For 11 isovalent dopants in tetrahedral hosts and In₂O₃, HSE06's change of gap, with the lattice free, always had the measured sign, and a median error of 0.02 eV, or 18% (15 to 34% in the meta-GGAs). It missed our check on the differences between one host's dopants. In our tests on F in ZnO and Al in Si, a cutoff of 620 eV with finer grids moved the meta-GGAs' change of gap, Fermi level and mass by at most 1%. For Al in 54 atoms of Si, a finer k-mesh moved HSE06's by 3%, 1% and under 1%. The array's shape matters. For 147 dopants in two shapes of cell, scaled to one concentration, r²SCAN's change of gap differed by a median of 0.012 eV (28% of it), and for one in ten by over 0.04 eV, or more than its own size.", "r²SCAN, a meta-GGA": {"k_mesh": "4×4×4, shifted off Γ", "spin": "It was run without spin.", "outcome": "It gives no free carriers.", "undoped_gap_eV": 2.548, "gap_change_eV": 0.038, "conduction_edge": {"shift_eV": 0.043, "weight_kept_percent": 94, "on_the_dopant_percent": 0.0}, "valence_edge": {"shift_eV": 0.005, "weight_kept_percent": 99, "on_the_dopant_percent": 0.0, "split_between": [{"shift_eV": -0.071, "weight_percent": 14}, {"shift_eV": 0.018, "weight_percent": 85}]}, "gap_between_the_cell's_filled_and_empty_bands_at_the_k_points_run_eV": 2.571, "conduction_band_at_the_level_that_one_electron_for_each_dopant_would_reach": {"slope_over_the_undoped_band's": 0.97, "at_each_pair_of_k_points": [0.97, 0.96, 0.98, 0.98], "with_only_the_seven_nearest_put_down_to_the_array": 0.97, "with_the_array's_own_slowing": 0.93, "weight_kept_percent": 92, "on_the_dopant_percent": 0.0, "on_the_replaced_atom_when_undoped_percent": 3.0}, "scattering_potential_for_electrons_eV_ang3": 46.0}, "TASK, a meta-GGA made for band gaps": {"k_mesh": "4×4×4, shifted off Γ", "spin": "It was run without spin.", "outcome": "It gives no free carriers.", "undoped_gap_eV": 2.99, "gap_change_eV": 0.038, "conduction_edge": {"shift_eV": 0.042, "weight_kept_percent": 94, "on_the_dopant_percent": 0.0}, "valence_edge": {"shift_eV": 0.004, "weight_kept_percent": 99, "on_the_dopant_percent": 0.0, "split_between": [{"shift_eV": -0.069, "weight_percent": 16}, {"shift_eV": 0.02, "weight_percent": 83}]}, "gap_between_the_cell's_filled_and_empty_bands_at_the_k_points_run_eV": 3.011, "conduction_band_at_the_level_that_one_electron_for_each_dopant_would_reach": {"slope_over_the_undoped_band's": 0.97, "at_each_pair_of_k_points": [0.97, 0.96, 0.98, 0.98], "with_only_the_seven_nearest_put_down_to_the_array": 0.97, "with_the_array's_own_slowing": 0.93, "weight_kept_percent": 92, "on_the_dopant_percent": 0.0, "on_the_replaced_atom_when_undoped_percent": 3.0}, "scattering_potential_for_electrons_eV_ang3": 46.0}, "LAK, a meta-GGA made for gaps and bonding": {"k_mesh": "4×4×4, shifted off Γ", "spin": "It was run without spin.", "outcome": "It gives no free carriers.", "undoped_gap_eV": 2.745, "gap_change_eV": 0.035, "conduction_edge": {"shift_eV": 0.04, "weight_kept_percent": 94, "on_the_dopant_percent": 0.0}, "valence_edge": {"shift_eV": 0.005, "weight_kept_percent": 99, "on_the_dopant_percent": 0.0, "split_between": [{"shift_eV": -0.07, "weight_percent": 14}, {"shift_eV": 0.019, "weight_percent": 85}]}, "gap_between_the_cell's_filled_and_empty_bands_at_the_k_points_run_eV": 2.765, "conduction_band_at_the_level_that_one_electron_for_each_dopant_would_reach": {"slope_over_the_undoped_band's": 0.97, "at_each_pair_of_k_points": [0.96, 0.96, 0.98, 0.98], "with_only_the_seven_nearest_put_down_to_the_array": 0.96, "with_the_array's_own_slowing": 0.93, "weight_kept_percent": 92, "on_the_dopant_percent": 0.0, "on_the_replaced_atom_when_undoped_percent": 3.0}, "scattering_potential_for_electrons_eV_ang3": 44.0}, "no_result": {"HSE06": "It wasn't run in this cell."}, "agreement": "The methods agree on the number of free carriers. At the undoped lattice the gap widens in r²SCAN, TASK and LAK."}, "run_times": ["PBEsol relaxation of a doped cell in VASP, 6 runs (96 atoms): 781 to 1,928 s each on 8 vCPUs (AMD EPYC, Intel Xeon).", "r²SCAN relaxation of a doped cell in VASP, 2 runs (96 atoms): 1,096 to 4,345 s each on 32 vCPUs (Intel Xeon).", "r²SCAN stress of the doped cell in VASP (96 atoms): 1,932 s on 32 vCPUs (Intel Xeon).", "r²SCAN stress of the undoped cell in VASP (96 atoms): 2,787 s on 32 vCPUs (AMD EPYC).", "r²SCAN bands of the doped cell in VASP (96 atoms): 1,220 s on 32 vCPUs (AMD EPYC).", "r²SCAN bands of the undoped cell in VASP (96 atoms): 1,508 s on 32 vCPUs (AMD EPYC).", "TASK bands of the doped cell in VASP (96 atoms): 2,421 s on 32 vCPUs (AMD EPYC).", "TASK bands of the undoped cell in VASP (96 atoms): 3,319 s on 32 vCPUs (AMD EPYC).", "LAK bands of the doped cell in VASP (96 atoms): 1,163 s on 32 vCPUs (AMD EPYC).", "LAK bands of the undoped cell in VASP (96 atoms): 1,827 s on 32 vCPUs (AMD EPYC)."]}